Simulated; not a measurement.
{"formula": "BaEuMgSb2", "space_group": "Cmc2_1", "property": "magnetic ordering temperature, exchange couplings and magnons", "method": {"name": "r²SCAN+U (U = 5.4 eV on Eu) linear response, with a classical Monte Carlo", "program": "The DFT code and UppASD 6.0.2"}, "notes": ["These values belong to the calculated collinear order, which may well not be the real one, and another order would have others.", "The spins are turned slightly, with all the electrons free to relax, and the energy is mapped on E = −Σ J e·e over pairs of unit vectors, so a positive J favours parallel spins.", "The model leaves out anisotropy, which can hold a collinear order against a small gain.", "The Curie–Weiss temperature is much rougher than an ordering temperature, and can have the wrong sign where couplings compete.", "A coupling's neighbours are the number of such pairs that an atom of its first site has, on average.", "The values leave out spin–orbit coupling.", "The remaining notes are on the crystal's structure and ground state.", "r²SCAN can make the volume of a compound of divalent Eu 5% too small."], "caution": "Some of these results are doubtful; see the notes after them.", "structure": {"cell": {"a": 4.847, "b": 18.646, "c": 7.536}, "sites": [["Ba", "4a", 0, 0.1996, 0], ["Eu", "4a", 0, 0.0205, 0.2868], ["Mg", "4a", 0, 0.4069, 0.1206], ["Sb", "4a", 0, 0.1639, 0.5281], ["Sb", "4a", 0, 0.4405, 0.504]], "relaxed_in": "r²SCAN+rVV10", "starting_structure": "a calculated one from the Open Quantum Materials Database"}, "values": {"curie_temperature_K": null, "mean_field_temperature_K": null, "curie_weiss_temperature_K": 1.3, "model_keeps_the_order": false, "magnon_bandwidth_meV": null, "mean_spins_with_what_they_induce_μB": {"Eu": 7.0}, "chief_couplings": [{"pair": "Eu–Eu", "distance_Å": 3.84, "neighbours": 2, "J_meV": 1.99}, {"pair": "Eu–Eu", "distance_Å": 4.85, "neighbours": 2, "J_meV": 0.09}, {"pair": "Eu–Eu", "distance_Å": 6.19, "neighbours": 4, "J_meV": -0.92}, {"pair": "Eu–Eu", "distance_Å": 9.66, "neighbours": 4, "J_meV": -0.02}]}, "ground_state": {"method": "r²SCAN+rVV10", "program": "dft", "energy_above_hull_meV_per_atom": 0, "magnetic_order": "ferromagnetic", "kind_of_order_is_decided_in_this_method": false}, "notes_on_the_results": {"notes": ["Europium's couplings are weak, so they can be sensitive to the PAW data, to the U, and to the orbitals on which that acts, which here are orthogonalised pseudo-atomic ones.", "In this calculation it is an insulator, with a gap of 0.37 eV. That is judged on a k-mesh, between whose points so narrow a gap may close.", "All of one atom's couplings add up to: Eu +0.34 meV. The model fades them out between 7 and 14 Å, and each sum is of the faded ones, though the chief couplings are given whole.", "Cooled in UppASD, the model ends in a spiral or canted state, 3.6 meV per spin below this order. That gain is 95.5% of the cooled state's energy. In that state the Eu–Eu pairs at 4.85 Å that are parallel in this order have a mean cosine of −1.00, and the Eu–Eu pairs at 6.19 Å that are parallel in this order have a mean cosine of −1.00.", "In a classical Monte Carlo (UppASD) the cooled state orders at 15 K, against 29 K in mean field. Since that state isn't the collinear order that was calculated, neither of its temperatures is given as a value. Couplings from small turns may not hold so far from the calculated order, so they suggest only that turning some spins would lower it. In one direction its order has next to no stiffness, since its layers or chains are hardly coupled or since couplings cancel, and a lone layer or chain of such spins never quite orders. So the Monte Carlo's figure is only an estimate: the temperature at which the order spreads across the finite sample that was simulated, or across one of its layers. Whether and where the real crystal orders would depend on its anisotropy and on quantum fluctuations, which are left out.", "The response is on a k-mesh of 135 points, with a smearing of 0.05 eV.", "The remaining notes are on the crystal's structure and ground state.", "The magnetic order is undecided, since the lowest states are too close to rank with confidence.", "r²SCAN puts europium's filled 4f states too high, which often closes a gap, and then makes its magnetic order unreliable. In that functional the crystal's electrons nearly fill whole bands, so the real one may well be a semiconductor.", "r²SCAN+rVV10 can choose the wrong magnetic order in a metal."]}, "run_times": {"this_property": ["r²SCAN+U single point (10 atoms, 48 k-points, spin-polarised, light settings): 41 s on 4 vCPUs (Intel Xeon).", "r²SCAN+U single point with exchange couplings (10 atoms, 135 k-points, spin-polarised): 8.1 min on 16 vCPUs (Intel Xeon).", "UppASD, classical Heisenberg Monte Carlo temperature scan with the model's ground state (2 spins and 62 couplings per cell, supercells of some thousands of spins): 3.1 min on 2 vCPUs (Intel Xeon).", "Together these used 2.3 vCPU-hours."]}}